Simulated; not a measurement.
{"formula": "LuPd3", "space_group": "Pm-3m", "property": "optical response and colour of a metal", "method": {"name": "r²SCAN", "program": "dft", "known_error": "In our tests on 21 metals, its reflectance near 633 nm missed the measured one by 4 percentage points in the median, but by 19 to 28 in copper, TiN and AuAl₂, and in an earlier test by 38 in VN."}, "notes": ["The spectrum is that of independent particles, without local fields or spin–orbit coupling. The free electrons' damping isn't calculated, but taken as 0.1 eV. The transitions between bands are smeared by 0.1 eV, and their lifetimes, which would smooth peaks and dips, are left out.", "A reflectance is a flat surface's at normal incidence, and the colour is that of its mirror reflection in daylight. They and ε are means over polarisations. The film is free-standing and has that mean ε, and the sunlight is AM1.5G. The sphere is far smaller than the wavelength, and a value for a range is a mean over photon energy.", "The lowest plasmon is taken as the first energy at which ε₁ rises through zero with an ε₂ under 2, or under 5 if that zero is sharp. The strongest peak of energy loss can lie far higher. Over 8 eV ε₁ often grazes zero, so the plasmon can be many eV wide, and another zero could have counted. Its energy hasn't been tested against measurement."], "structure": {"cell": {"a": 4.049}, "sites": [["Lu", "1a", 0, 0, 0], ["Pd", "3c", 0, 0.5, 0.5]], "relaxed_in": "r²SCAN", "starting_structure": "a measured one from the Crystallography Open Database"}, "values": {"unscreened_plasma_energy_of_free_electrons_eV": 4.95, "lowest_plasmon_eV": 10.2, "interband_onset_eV": null, "reflectance_percent": {"450 nm": 55, "550 nm": 48, "633 nm": 40, "650 nm": 40}, "permittivity_at_633_nm": {"ε1": 13, "ε2": 11}, "interband_ε2": {"0.5 eV": 3.3, "0.75 eV": 8.5, "1 eV": 11, "1.25 eV": 4.2, "1.5 eV": 9.1, "2 eV": 11, "3 eV": 28, "5 eV": 8.6}, "colour_CIELAB": {"L*": 74, "a*": -3, "b*": -9, "C*": 10}, "sunlight_absorbed_by_an_opaque_piece_percent": 51, "daylight_through_a_10_nm_film_percent": 24, "absorption_of_a_small_sphere_in_water_um2_per_um3": {"400 to 700 nm": 7.7, "700 to 1350 nm": 8.0}, "mean_interband_ε2_from_800_to_2500_nm": 7.7}, "ground_state": {"method": "r²SCAN", "program": "dft", "energy_above_hull_meV_per_atom": 0, "magnetic_order": "none"}, "notes_on_the_results": {"notes": ["The mean ε₁ first rises through zero at 1.21 eV, but with an ε₂ of 5.8 that is too damped to count as a plasmon. The lowest zero that is sharp, or has little loss, is the plasmon at 10.20 eV.", "Up to 8 eV, the mean ε₂ of the transitions between bands has local peaks of 18 at 0.9 eV, 29 at 2.9 eV and 13 at 4.6 eV. It is already over 1 at 0.3 eV, the lowest energy that is looked at, so no onset is given. A clear window, in which it stays under 1 just above the plasmon, is looked for only where the plasmon lies under 5 eV.", "Between 0.5 and 5 eV, a small sphere of it in water absorbs with its most prominent peak at 1.17 eV, where its cross-section for each volume is 19 μm² per μm³ and ε is −2.1 + 6.4i. By 5 eV that cross-section has risen further, to 62. The sphere's plasmon needs ε₁ near −3.5 and a small ε₂."]}, "run_times": {"this_property": ["r²SCAN single point with independent-particle optics (4 atoms, 864 k-points, 41 empty bands): 2.5 min on 4 vCPUs (Intel Xeon)."]}}